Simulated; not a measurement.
{"capacitor": "A film of polar (Pca2₁) Hf₀.₅Zr₀.₅O₂ (001), 8 cation planes thick, at the polar bulk's lattice, between Ti-ended TiN(111) electrodes, with Ta in place of all the outermost cations and 1/2 O added for each outermost cation at the top face", "model": "It's a periodic stack at 0 K, which starts as one domain with abrupt, coherent interfaces, though the search may move their outermost anions. One slab of the electrode joins the film's top to the next image's bottom, which shorts the capacitor. The cell's area is 79.2 Å², each plane has 6 of the film's cations, and the electrodes are strained onto it. The alloy is one ordered arrangement, with the same composition in every layer, so its gap can differ from a random alloy's. Unless a change is named, the film starts stoichiometric, with each face ending in half of a plane of O, one for each outermost cation. Polarisation is counted from the cubic fluorite's, with every O kept between its two planes of cations.", "method": "Plane-wave PAW DFT in VASP 6.6.1 at 520 eV, with 2 irreducible k-points, Gaussian smearing of 0.15 eV and no spin. For each face the learned potential PET-MAD proposed structures, from a basin-hopping search of the registry and the outermost atoms' places, at one orientation of the electrode. Where it found several low ones, they were ranked by three DFT steps each, in a film of 6 cation planes whose middle was held as in the bulk. The whole stack's atoms and its third cell vector were then relaxed in r²SCAN+rVV10, with PET-MAD proposing the steps. Every other method is a single point on that structure. A barrier is the distance from the Fermi level to the film's band edge, extrapolated to its outermost cations along the straight line of the electrostatic potential at its middle's atoms, whose slope is the field. In a polar (001) fluorite that line is fitted with a tail from each face, which falls to 31% a plane, so its field is the one that the middle would have without the faces' distortions. r²SCAN+rVV10's edges are those of a crystal that repeats the film's middle, on a Γ-centred mesh and without spin–orbit coupling. Each other method's edges are those, moved by its difference from r²SCAN+rVV10 in the bulk. r²SCAN+rVV10, PBEsol, LDA and RPBE, whose gaps are too small, are each self-consistent in the whole stack, as is TASK, whose gap is wider. The values with HSE06's edges keep r²SCAN+rVV10's potential and Fermi level in the stack. The polarisation is the Berry phase of the crystal that repeats the middle, and the displacement field adds the electrons' response to the film's field, by PBEsol's optical permittivity. A layer's offset is null where it lacks a fifth or more of the bulk's anions. A contact is a pair within 1.2 times the sum of its covalent radii, and isn't a bond where anions lie between two metals.", "known_errors": "These ideal interfaces miss our marks against measured ones, which are rough, oxidised and full of defects. Our 52 barriers with HSE06's edges are a mean of 0.6 eV (28%) off, counting three that we couldn't calculate as wholly wrong, and their changes between electrodes 0.47 eV (94%), with 71% of signs right. In GaN the Fermi level always came out too near the valence band, by up to 1.2 eV. In our own tests, HSE06 in the whole stack differed from its edges alone by a mean of 0.15 eV, and by up to 0.7 (25%). An electrode twice as thick moved two stacks' barriers by up to 0.07 eV (3%), and Quantum ESPRESSO matched VASP's PBEsol barriers to a mean of 0.01 eV (under 1%). The barriers' changes on switching also miss our mark. Eight are a mean of 0.7 eV (130%) from measured ones, which is worse than guessing no change. SrRuO₃'s screening length on BaTiO₃ is 2.1 and 3.4 times two measured ones. An electrode twice as thick moved two stacks' changes by 0.05 eV (14 and 10%). The four built-in voltages that we checked against measurements were a mean of 1.3 V (about 190%) off, and two had the wrong sign. These energies have no measured values to be checked against. Faces of nearly the same energy can have very different barriers, and the search can miss a lower one. Between HfO₂, Hf₀.₅Zr₀.₅O₂ and ZrO₂ on one electrode, beyond the usual shift between those films, 30% of the barriers differed by over 0.25 eV (14% of their mean), and the worst by 2.5 eV, which can reverse the change on switching. So such a difference may come from the face that was found, and not from the film or electrode.", "numerical_checks": {"polarised_upwards": "The relaxation took 7 DFT points, and left a largest force of 0.028 eV/Å. With the faces' tails fitted, r²SCAN+rVV10's voltage across the film, as the top's barrier less the bottom's, is 0.24 V, where a plain line gives 0.07. A single point with spin ended with moments of up to 0.30 µB, on Ti, and an energy 0.076 eV a cell lower. A finer k-mesh moves PBEsol's barriers by up to 0.002 eV (0.1% of its gap), and the voltage across the film from 0.219 to 0.223 V (by 2%). Spin moves r²SCAN+rVV10's barriers by up to 0.050 eV (1.1% of its gap), and the voltage across the film from 0.237 to 0.285 V (by 20%).", "polarised_downwards": "The relaxation took 17 DFT points, and left a largest force of 0.020 eV/Å. With the faces' tails fitted, r²SCAN+rVV10's voltage across the film, as the top's barrier less the bottom's, is 0.94 V, where a plain line gives 0.74. A single point with spin ended with moments of up to 0.27 µB, on Ti, and an energy 0.079 eV a cell lower. A finer k-mesh moves PBEsol's barriers by up to 0.004 eV (0.1% of its gap), and the voltage across the film from 0.848 to 0.844 V (by 1%). Spin moves r²SCAN+rVV10's barriers by up to 0.005 eV (0.1% of its gap), and the voltage across the film from 0.938 to 0.934 V (by 0%)."}, "the_film's_bulk": {"lattice": "stress-free", "atoms_in_its_cell": 12, "that_cell's_r²SCAN+rVV10_edges_A": [5.245, 5.035, 5.057], "angles_deg": [90.0, 90.0, 90.0], "gaps_eV": {"r²SCAN+rVV10": 4.59, "PBEsol": 4.03, "LDA": 3.97, "RPBE": 4.14, "TASK": 5.33, "HSE06": 5.75}, "the_polar_phase's_r²SCAN+rVV10_polarisation_across_the_film_uC_per_cm2": 54.7, "its_PBEsol_optical_permittivity": 5.22}, "the_electrodes": {"crystal": "rock-salt TiN", "face": "Ti-ended TiN(111)", "r²SCAN+rVV10_bulk_a_b_c_A": [4.222, 4.222, 4.222], "principal_strains_to_fit_the_film_percent": [1.4, 1.2], "atomic_planes": 7, "atoms_in_its_first_plane": {"Ti": 10}}, "on_switching": {"about": "Each polarity has its own lowest interfaces, so these include any change in their bonding or registry, which a real electrode may not follow. The effective screening length is ε₀ times the barrier's change over the displacement field's, and is negative where that bonding outweighs the imperfect screening.", "the_bottom_electrode": {"electron_barrier_with_the_polarisation_pointing_away_less_towards_it_eV": {"r²SCAN+rVV10": 0.56, "PBEsol": 0.47, "LDA": 0.46, "RPBE": 0.5, "TASK": 0.68, "the_methods_agree_in_sign": "yes", "PBEsol_on_a_finer_k-mesh": 0.47, "r²SCAN+rVV10_with_spin": 0.51}, "r²SCAN+rVV10_effective_screening_length_A": 0.05}, "the_top_electrode": {"electron_barrier_with_the_polarisation_pointing_away_less_towards_it_eV": {"r²SCAN+rVV10": 0.14, "PBEsol": 0.16, "LDA": 0.16, "RPBE": 0.15, "TASK": 0.09, "the_methods_agree_in_sign": "yes", "PBEsol_on_a_finer_k-mesh": 0.15, "r²SCAN+rVV10_with_spin": 0.14}, "r²SCAN+rVV10_effective_screening_length_A": 0.012}, "built-in_voltage_as_the_top's_electron_barrier_less_the_bottom's_interpolated_to_no_displacement_field_V": {"r²SCAN+rVV10": 0.64, "PBEsol": 0.58, "LDA": 0.59, "RPBE": 0.58, "TASK": 0.74, "the_methods_agree_in_sign": "yes"}, "mean_of_the_two_electron_barriers_upwards_less_downwards_eV": {"r²SCAN+rVV10": 0.21, "PBEsol": 0.16, "LDA": 0.15, "RPBE": 0.18, "TASK": 0.3, "the_methods_agree_in_sign": "yes"}, "energy_polarised_upwards_less_downwards_J_per_m2": {"r²SCAN+rVV10": -0.55, "PBEsol": -0.4, "LDA": -0.35, "RPBE": -0.45, "the_methods_agree_in_sign": "yes", "PBEsol_on_a_finer_k-mesh": -0.4, "r²SCAN+rVV10_with_spin": -0.55}, "r²SCAN+rVV10_voltage_on_the_top_electrode_that_would_make_both_equally_stable_to_first_order_V": 0.55}, "what_the_change_does": {"about": "These are against the same capacitor with no change. The changed face was searched afresh, so they include any change in its reconstruction or registry, which can outweigh a small change's own effect.", "without_the_change": "It stays polar, with 90% of the bulk's polarisation across its middle, though at a face it became distorted.", "polarised_upwards": {"outcome": "It stays polar, with 103% of the bulk's polarisation across its middle.", "shift_of_the_top's_electron_barrier_eV": {"r²SCAN+rVV10": 0.78, "PBEsol": 0.66, "LDA": 0.66, "RPBE": 0.69, "TASK": 0.97, "the_methods_agree_in_sign": "yes"}}, "polarised_downwards": {"outcome": "It stays polar, with 83% of the bulk's polarisation across its middle, though at a face it became distorted.", "shift_of_the_top's_electron_barrier_eV": {"r²SCAN+rVV10": 0.38, "PBEsol": 0.35, "LDA": 0.36, "RPBE": 0.34, "TASK": 0.43, "the_methods_agree_in_sign": "yes"}}}, "polarised_upwards": {"outcome": "It stays polar, with 103% of the bulk's polarisation across its middle.", "between_the_outermost_cation_planes_A": 17.59, "barriers_at_the_bottom_and_top_eV": {"HSE06's edges on r²SCAN+rVV10's line-up": {"for_electrons": [1.35, 1.59], "for_holes": [4.42, 4.18]}, "r²SCAN+rVV10": {"for_electrons": [0.93, 1.17], "for_holes": [3.68, 3.44]}, "PBEsol": {"for_electrons": [0.76, 0.98], "for_holes": [3.29, 3.07]}, "LDA": {"for_electrons": [0.73, 0.96], "for_holes": [3.26, 3.03]}, "RPBE": {"for_electrons": [0.81, 1.02], "for_holes": [3.35, 3.14]}, "TASK": {"for_electrons": [1.19, 1.48], "for_holes": [4.16, 3.86]}, "PBEsol_on_a_finer_k-mesh": {"for_electrons": [0.75, 0.98], "for_holes": [3.29, 3.06]}, "r²SCAN+rVV10_with_spin": {"for_electrons": [0.88, 1.16], "for_holes": [3.73, 3.44]}}, "upward_field_in_the_film_MV_per_cm": {"r²SCAN+rVV10": 1.3, "PBEsol": 1.2, "LDA": 1.3, "RPBE": 1.2, "TASK": 1.7}, "r²SCAN+rVV10_in_the_middle": {"upward_polarisation_of_its_structure_at_no_field_uC_per_cm2": 56.4, "upward_displacement_field_uC_per_cm2": 57.0, "strain_across_the_film_percent": -0.2}, "r²SCAN+rVV10_cation_planes_from_the_bottom": {"height_A": [0.0, 2.49, 5.02, 7.55, 10.08, 12.6, 15.1, 17.59], "cations'_offset_above_their_layer's_anions_A": [null, 0.28, 0.29, 0.3, 0.3, 0.31, 0.31, 0.36], "that_offset_in_the_bulk_A": [0.29, 0.29, 0.29, 0.29, 0.29, 0.29, 0.29, 0.29], "states_at_the_Fermi_level_per_eV_and_cation": [0.22, 0.01, 0.0012, 0.00011, 0.00012, 0.001, 0.014, 0.28], "cations'_mean_Bader_charge_e": [2.21, 2.67, 2.67, 2.67, 2.67, 2.67, 2.66, 2.05]}, "r²SCAN+rVV10_interfaces": {"bottom": {"outermost_cations_to_the_electrode's_first_plane_A": 2.79, "that_plane's_buckling_A": 0.16, "outermost_non-metals'_heights_beyond_those_cations_A": {"O": [1.41, 1.45, 1.5, 1.53, 1.69, 1.69]}, "contacts_from_the_film_to_the_electrode": [{"pair": "O–Ti", "per_nm2": 22.7, "shortest_and_mean_A": [2.07, 2.16]}, {"pair": "Zr–Ti", "per_nm2": 12.6, "shortest_and_mean_A": [2.91, 3.42]}, {"pair": "Hf–Ti", "per_nm2": 13.9, "shortest_and_mean_A": [2.94, 3.47]}], "Bader_charge_of_the_electrode's_nearer_half_e_per_nm2": 6.17, "outermost_non-metals'_mean_Bader_charges_e": {"O": -1.4}, "search": "PET-MAD relaxed 192 structures, and DFT tried 4. In J/m² over the chosen one they had 0.05, 0.00, 0.08, 0.08 in r²SCAN+rVV10, roughly, and -0.01, 0.00, 0.02, 0.09 on PET-MAD."}, "top": {"outermost_cations_to_the_electrode's_first_plane_A": 2.4, "that_plane's_buckling_A": 0.35, "outermost_non-metals'_heights_beyond_those_cations_A": {"O": [0.12, 0.14, 0.43, 0.45, 0.73, 0.73, 1.18, 1.26, 1.26]}, "contacts_from_the_film_to_the_electrode": [{"pair": "O–Ti", "per_nm2": 21.5, "shortest_and_mean_A": [1.99, 2.15]}, {"pair": "Ta–Ti", "per_nm2": 26.5, "shortest_and_mean_A": [2.67, 3.12]}], "Bader_charge_of_the_electrode's_nearer_half_e_per_nm2": 6.83, "outermost_non-metals'_mean_Bader_charges_e": {"O": -1.31}, "search": "PET-MAD relaxed 192 structures, and DFT tried 4. In J/m² over the chosen one they had 0.00, 0.13, 0.10, 0.08 in r²SCAN+rVV10, roughly, and 0.00, 0.04, 0.06, 0.11 on PET-MAD."}}, "r²SCAN+rVV10_structure": {"formula": "O99Hf21Zr21Ta6Ti40N30", "cell_A": [[5.245, 0.0, 0.0], [0.005, 15.105, 0.0], [1.209, 1.601, 29.905]], "only_these_atoms_are_printed": "those from 0.7 Å inside the outermost cations' planes to 3.7 Å outside", "atoms_x_y_z_A": "Ti 3.41 11.94 -2.89; Ti 0.82 10.43 -2.87; Ti 0.75 13.49 -2.85; Ti 3.28 14.97 -2.78; Ti 3.33 8.97 -2.77; Ti 0.78 4.45 -2.77; Ti 3.43 2.85 -2.76; Ti 0.69 1.40 -2.75; Ti 3.39 5.93 -2.73; Ti 0.78 7.44 -2.72; O 4.33 10.51 -1.69; O 1.71 11.98 -1.69; O 4.24 1.25 -1.53; O 1.45 14.90 -1.50; O 4.12 13.50 -1.45; O 1.45 9.03 -1.41; Hf 5.09 15.00 -0.06; Zr 2.52 7.52 -0.03; Zr 2.54 2.45 -0.01; Hf 5.17 4.94 0.00; Hf 5.21 9.90 0.04; Zr 2.58 12.56 0.06; O 3.46 5.90 0.68; Ta 0.23 12.56 17.50; Ta 2.83 9.91 17.50; Ta 0.31 2.54 17.61; Ta 2.93 4.77 17.63; Ta 2.97 14.83 17.65; Ta 0.33 7.62 17.66; O 2.03 11.70 17.72; O 4.62 10.80 17.73; O 4.57 0.84 18.02; O 1.88 6.40 18.04; O 1.88 1.31 18.32; O 4.52 5.98 18.32; O 3.83 3.19 18.77; O 1.19 13.75 18.85; O 3.81 8.73 18.85; Ti 4.60 10.57 19.81; Ti 1.97 11.97 19.81; Ti 1.91 2.96 19.87; Ti 4.61 13.58 20.02; Ti 4.56 1.50 20.02; Ti 1.95 5.99 20.03; Ti 2.00 8.98 20.04; Ti 4.52 4.60 20.04; Ti 1.96 0.02 20.10; Ti 4.58 7.45 20.15; N 0.26 12.05 21.11; N 2.83 13.55 21.11; N 2.87 10.51 21.12; N 0.18 15.10 21.13; N 0.20 9.03 21.14; N 0.19 3.01 21.15; N 2.85 1.52 21.15; N 2.79 7.49 21.19; N 2.81 4.49 21.19; N 0.25 6.00 21.20"}}, "polarised_downwards": {"outcome": "It stays polar, with 83% of the bulk's polarisation across its middle, though at a face it became distorted.", "between_the_outermost_cation_planes_A": 17.58, "barriers_at_the_bottom_and_top_eV": {"HSE06's edges on r²SCAN+rVV10's line-up": {"for_electrons": [0.79, 1.73], "for_holes": [4.94, 4.0]}, "r²SCAN+rVV10": {"for_electrons": [0.37, 1.31], "for_holes": [4.21, 3.27]}, "PBEsol": {"for_electrons": [0.28, 1.13], "for_holes": [3.72, 2.87]}, "LDA": {"for_electrons": [0.26, 1.12], "for_holes": [3.69, 2.83]}, "RPBE": {"for_electrons": [0.3, 1.16], "for_holes": [3.82, 2.96]}, "TASK": {"for_electrons": [0.5, 1.57], "for_holes": [4.8, 3.73]}, "PBEsol_on_a_finer_k-mesh": {"for_electrons": [0.29, 1.13], "for_holes": [3.72, 2.88]}, "r²SCAN+rVV10_with_spin": {"for_electrons": [0.37, 1.3], "for_holes": [4.21, 3.27]}}, "upward_field_in_the_film_MV_per_cm": {"r²SCAN+rVV10": 5.3, "PBEsol": 4.8, "LDA": 4.9, "RPBE": 4.9, "TASK": 6.1}, "r²SCAN+rVV10_in_the_middle": {"upward_polarisation_of_its_structure_at_no_field_uC_per_cm2": -45.4, "upward_displacement_field_uC_per_cm2": -42.9, "strain_across_the_film_percent": 0.3}, "r²SCAN+rVV10_cation_planes_from_the_bottom": {"height_A": [0.0, 2.31, 4.82, 7.36, 9.9, 12.43, 14.98, 17.58], "cations'_offset_above_their_layer's_anions_A": [null, -0.16, -0.24, -0.24, -0.25, -0.24, -0.21, -0.11], "that_offset_in_the_bulk_A": [-0.29, -0.29, -0.29, -0.29, -0.29, -0.29, -0.29, -0.29], "states_at_the_Fermi_level_per_eV_and_cation": [0.33, 0.052, 0.012, 0.00079, 0.00023, 0.0014, 0.012, 0.25], "nearest_phase_of_each_pair_of_neighbouring_layers": ["distorted", "polar downwards", "polar downwards", "polar downwards", "polar downwards", "polar downwards", "polar downwards, but distorted"], "cations'_mean_Bader_charge_e": [1.97, 2.54, 2.64, 2.67, 2.67, 2.67, 2.67, 2.17]}, "r²SCAN+rVV10_interfaces": {"bottom": {"outermost_cations_to_the_electrode's_first_plane_A": 2.64, "that_plane's_buckling_A": 0.18, "outermost_non-metals'_heights_beyond_those_cations_A": {"O": [1.26, 1.27, 1.27, 1.29, 1.47, 1.55]}, "contacts_from_the_film_to_the_electrode": [{"pair": "O–Ti", "per_nm2": 22.7, "shortest_and_mean_A": [2.08, 2.18]}, {"pair": "Hf–Ti", "per_nm2": 11.4, "shortest_and_mean_A": [2.87, 3.19]}, {"pair": "Zr–Ti", "per_nm2": 13.9, "shortest_and_mean_A": [2.89, 3.37]}], "the_film_is_reconstructed_here": "Its atoms under the outermost cations lie up to 0.9 Å from the bulk's sites.", "Bader_charge_of_the_electrode's_nearer_half_e_per_nm2": 5.95, "outermost_non-metals'_mean_Bader_charges_e": {"O": -1.41}, "search": "PET-MAD relaxed 192 structures, and DFT tried 4. In J/m² over the chosen one they had 0.00, 0.08, 0.08, 0.11 in r²SCAN+rVV10, roughly, and 0.00, 0.01, 0.04, 0.08 on PET-MAD."}, "top": {"outermost_cations_to_the_electrode's_first_plane_A": 2.62, "that_plane's_buckling_A": 0.17, "outermost_non-metals'_heights_beyond_those_cations_A": {"O": [1.29, 1.35, 1.36, 1.36, 1.36, 1.4, 1.45, 1.46, 1.47]}, "contacts_from_the_film_to_the_electrode": [{"pair": "O–Ti", "per_nm2": 34.1, "shortest_and_mean_A": [2.04, 2.15]}, {"pair": "Ta–Ti", "per_nm2": 22.7, "shortest_and_mean_A": [2.83, 3.17]}], "the_film_is_reconstructed_here": "Its outermost cations lie up to 1.2 Å from the bulk's sites, and its atoms under the outermost cations lie up to 0.8 Å from the bulk's sites.", "Bader_charge_of_the_electrode's_nearer_half_e_per_nm2": 9.66, "outermost_non-metals'_mean_Bader_charges_e": {"O": -1.35}, "search": "PET-MAD relaxed 192 structures, and DFT tried 4. In J/m² over the chosen one they had 0.00, 0.14, 0.10, 0.08 in r²SCAN+rVV10, roughly, and 0.00, 0.23, 0.24, 0.30 on PET-MAD."}}, "r²SCAN+rVV10_structure": {"formula": "O99Ta6Hf21Zr21Ti40N30", "cell_A": [[5.245, 0.0, 0.0], [0.005, 15.105, 0.0], [-2.24, -7.107, 29.937]], "only_these_atoms_are_printed": "those from 0.7 Å inside the outermost cations' planes to 3.7 Å outside", "atoms_x_y_z_A": "N 2.97 7.57 -3.69; N 0.31 9.09 -3.69; Ti 3.82 0.04 -2.74; Ti 1.20 1.57 -2.70; Ti 1.21 13.62 -2.67; Ti 1.22 7.59 -2.65; Ti 3.72 3.07 -2.65; Ti 3.86 6.02 -2.63; Ti 3.70 12.10 -2.59; Ti 1.13 4.60 -2.59; Ti 3.82 9.06 -2.59; Ti 1.17 10.62 -2.56; O 2.06 0.05 -1.55; O 4.67 1.55 -1.47; O 4.54 13.80 -1.29; O 1.99 12.12 -1.27; O 1.97 3.12 -1.27; O 4.62 4.38 -1.26; Zr 2.82 5.00 -0.13; Hf 0.25 12.44 -0.04; Zr 2.80 10.08 -0.03; Hf 0.28 2.76 -0.01; Hf 0.17 7.70 0.02; Zr 3.14 15.01 0.18; Ta 2.92 7.70 17.20; Ta 2.82 2.56 17.20; Ta 0.20 5.06 17.67; Ta 2.26 12.52 17.72; Ta 5.15 11.01 17.80; Ta 5.21 14.08 17.88; O 3.68 5.02 18.87; O 3.33 10.99 18.92; O 3.33 14.07 18.94; O 0.71 6.58 18.94; O 0.72 3.52 18.94; O 3.23 2.02 18.97; O 0.62 9.58 19.03; O 0.66 0.45 19.04; O 3.23 7.97 19.05; Ti 1.55 11.10 20.09; Ti 4.30 12.54 20.10; Ti 1.55 5.03 20.17; Ti 1.62 14.02 20.17; Ti 1.44 8.01 20.20; Ti 1.47 1.98 20.20; Ti 4.25 3.50 20.22; Ti 4.24 6.47 20.24; Ti 4.18 0.49 20.25; Ti 4.17 9.55 20.27"}}, "run_times": ["r²SCAN+rVV10 relaxation of the film's bulk crystal in VASP (12 atoms): 974 s on 32 vCPUs (AMD EPYC).", "r²SCAN+rVV10, PBEsol, LDA, RPBE, TASK band edges of the film's bulk crystal in VASP (12 atoms): 110 s on 32 vCPUs (AMD EPYC).", "HSE06 band edges of the film's bulk crystal in VASP (12 atoms): 2,856 s on 32 vCPUs (AMD EPYC).", "r²SCAN+rVV10 Berry phases and PBEsol optical permittivity of the film's bulk crystal in VASP (12 atoms): 1,084 s on 32 vCPUs (AMD EPYC).", "r²SCAN+rVV10 relaxation of an electrode's bulk crystal in VASP (8 atoms): 752 s on 16 vCPUs (AMD EPYC).", "search for an interface's structure with the learned potential PET-MAD, 4 runs (142 to 145 atoms): 709 to 835 s each on 32 vCPUs (AMD EPYC).", "first relaxation of a capacitor with the learned potential PET-MAD, 18 runs (178 to 217 atoms): 18 to 47 s each on 8 vCPUs (AMD EPYC, Intel Xeon).", "r²SCAN+rVV10 relaxation of a capacitor in VASP, with steps from PET-MAD, 20 runs (178 to 217 atoms): 2,230 to 15,124 s each on 32 vCPUs (AMD EPYC, Intel Xeon).", "r²SCAN+rVV10 single point of a capacitor in VASP, with Bader charges by critic2, 3 runs (214 to 217 atoms): 2,504 to 3,887 s each on 32 vCPUs (AMD EPYC).", "PBEsol, LDA, RPBE single points of a capacitor in VASP, 3 runs (214 to 217 atoms): 2,839 to 3,464 s each on 32 vCPUs (AMD EPYC, Intel Xeon).", "PBEsol single point of a capacitor in VASP, 3 runs (214 to 217 atoms): 2,313 to 3,536 s each on 32 vCPUs (AMD EPYC, Intel Xeon).", "r²SCAN+rVV10 single point of a capacitor with spin in VASP, 3 runs (214 to 217 atoms): 3,826 to 5,934 s each on 32 vCPUs (AMD EPYC).", "TASK single point of a capacitor in VASP, 3 runs (214 to 217 atoms): 1,673 to 6,335 s each on 32 vCPUs (AMD EPYC, Intel Xeon).", "r²SCAN+rVV10 band edges and Berry phase of a crystal that repeats the film's middle in VASP, 3 runs (12 atoms): 80 to 95 s each on 32 vCPUs (AMD EPYC)."]}